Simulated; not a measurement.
{"formula": "SrAu3Ga4", "space_group": "P4/mmm", "property": "relaxed structure and formation energy", "method": {"name": "r²SCAN", "program": "our DFT code", "known_error": "On alloys and other crystals with few anions or none in our tests, it missed measured formation enthalpies by 0.05 eV per atom and volumes by 1.5% on average. Its competing phases and elements may have used any of our builds. Put on one zero, their energies agreed within 0.13 meV per atom in nine of ten, but about one magnetic run in fifty ended in another state."}, "notes": ["A learned potential took the relaxation's first steps, and DFT finished it. No distortion of lower symmetry was looked for, except any that an order of spins or orbitals brings, so the crystal may be unstable against one.", "The values with spin–orbit coupling rest on a further run, with no atom moved. All the others leave it out. In our tests on six compounds, our DFT code and VASP differed by 0.01 eV per atom on average in the coupling's effect on the formation energy.", "The hull is built from a list of measured and predicted phases of these elements, in the same method. Most of those were relaxed by a learned potential and then loosely by DFT, which in a few left the potential's cell as it was.", "In our tests the cohesive energies of 22 transition metals missed by 0.4 eV per atom on average, and a compound carries its elements' errors in proportion.", "The states at the Fermi level are averaged over about 0.1 eV.", "A label such as Au1 counts that element's sites, in the structure's order.", "The formation energy is relative to fcc Sr (ferromagnetic in r²SCAN, unlike the real metal; the moments lower that metal by about 8 meV per Sr atom), fcc Au and α-Ga.", "Our list of phases has no other structure of this formula, so none was compared.", "The relaxed crystal is itself among the listed phases, one from the Materials Project."], "structure": {"cell": {"a": 4.391, "c": 8.569}, "sites": [["Sr", "1a", 0, 0, 0], ["Au", "1b", 0, 0, 0.5], ["Au", "2h", 0.5, 0.5, 0.1623], ["Ga", "4i", 0, 0.5, 0.3289]], "relaxed_in": "r²SCAN", "before_relaxation": {"source": "a calculated one from the Materials Project", "space_group": "P4/mmm", "cell": {"a": 4.368, "c": 8.665}, "sites": [["Sr", "1a", 0, 0, 0], ["Au", "1b", 0, 0, 0.5], ["Au", "2h", 0.5, 0.5, 0.1613], ["Ga", "4i", 0, 0.5, 0.3279]]}}, "values": {"formation_energy_eV_per_atom": -0.482, "energy_above_hull_meV_per_atom": 2, "cohesive_energy_eV_per_atom": 3.41, "band_gap_eV": 0.0, "states_at_fermi_level_per_eV_per_atom": 0.34, "unenhanced_sommerfeld_coefficient_mJ_per_K2_per_mol_of_atoms": 0.8, "density_g_per_cm3": 9.62, "volume_Å3_per_atom": 20.65, "magnetic_order": "none", "formation_energy_with_spin_orbit_eV_per_atom": -0.504, "band_gap_with_spin_orbit_eV": 0.0, "states_at_fermi_level_with_spin_orbit_per_eV_per_atom": 0.34, "dimensions_of_bonding": 3, "is_polar": false, "nearest_neighbours_Å": {"Au–Ga": 2.62, "Sr–Au": 3.4}, "neighbours": {"Sr": "8 Au at 3.40 Å and 8 Ga at 3.57 Å", "Au1": "8 Ga at 2.64 Å [cube]", "Au2": "4 Ga at 2.62 Å, 1 Au at 2.78 Å and 4 Sr at 3.40 Å", "Ga": "4 Au (2 at 2.62 and 2 at 2.64 Å), 5 Ga (1 at 2.93 and 4 at 3.10 Å) and 2 Sr at 3.57 Å"}, "lowest_mixture_of_other_formulas": [{"formula": "SrAu2Ga2", "space_group": "P4/nmm", "share_of_atoms": 0.625, "formation_energy_eV_per_atom": -0.64, "structure_is_from": "the Materials Project"}, {"formula": "AuGa2", "space_group": "Fm-3m", "share_of_atoms": 0.375, "formation_energy_eV_per_atom": -0.225, "structure_is_from": "the Materials Project"}], "energy_above_that_mixture_meV_per_atom": 2}, "notes_on_the_results": {"notes": ["No lower state came from starting with parallel spins."]}, "run_times": {"relaxation_and_ground_state": ["The learned potential PET-MAD, first guess at the structure, which DFT may not use (8 atoms): 15 s on 4 vCPUs (AMD EPYC).", "Our DFT code, r²SCAN single point, 5 runs (8 atoms): from 8 s (192 k-points, light settings) to 16 s (512 k-points) on 4 vCPUs, summing to 59 s.", "Our DFT code, r²SCAN relaxation (8 atoms, 216 k-points, 5 steps): 19 s on 4 vCPUs (AMD EPYC).", "Our DFT code, r²SCAN single point with band energies (8 atoms, 294 k-points, bands at 144 k-points): 13 s on 4 vCPUs (AMD EPYC).", "Our DFT code, r²SCAN single point with density of states (8 atoms, 128 k-points, 1,024-point k-mesh for the density of states): 14 s on 4 vCPUs (AMD EPYC).", "Our DFT code, r²SCAN+SOC single point with density of states (8 atoms, 128 k-points, 1,024-point k-mesh for the density of states): 21 s on 16 vCPUs (AMD EPYC).", "Together these used 14 vCPU-minutes."]}}